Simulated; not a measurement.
{"film": "amorphous In–Zn oxide (In:Zn = 2:1)", "defect": "one added H", "series": "Added H atoms in amorphous In–Zn oxide (In:Zn = 2:1), from site to site", "method": "Plane-wave PAW DFT in our DFT code, at the one k-point (¼, ¼, ¼) and at the film's own fixed lattice. r²SCAN found the structures, with the middle of a smooth cutoff at 330 eV in the searches and then at 540 eV. HSE06, DD-PBE0 and HISS are single points at those structures, at 510 eV. DD-PBE0 has 1/ε∞ = 0.246 of exact exchange, by the film's calculated ε∞, and HISS is a double range-separated hybrid. An even number of electrons was relaxed without spin, and then tested for a lower magnetic state in r²SCAN, but in the hybrids only at saddles with a narrow gap. \"HSE06, relaxed\" is no single point, but has each structure converged again in HSE06. At each charge DFT relaxed starting structures about the site, and for a full shell that stayed there a learned potential proposed more. The lowest form at the site was taken, which needn't be the lowest in the cell. Where hops were searched, it then settled, step by step, into any lower minimum that it reaches with its electrons kept, either over less than 0.2 eV or, if that minimum is no hop away, by a way no higher than its lowest hop. Values are for the settled form unless they say otherwise. H was searched throughout one sphere, of radius 3.5 Å about an O, so its forms lie at different places. At +1 it's a hydroxyl. At −1 it was searched as H⁻ on metal, and separately as a hydroxyl beside two electrons that metals trap within 4.2 Å of the H, and a level takes the lower of those in each method unless it says otherwise. That second search mostly began by drawing two metals together as the O between them made way. It had no learned potential, hops or settling, so how fast its form arises is unknown, and charge 0 wasn't started from it. A formation energy has the Fermi level at the conduction edge, counts O from ½O₂ and H from ½H₂ at rest, and has Kumagai and Oba's correction for a charge's images. A level (q/q′) is the Fermi level at which those charges tie. Levels are counted from the same method's conduction edge in the perfect cell, with its atoms at rest, so a negative one is in the gap and a positive one in the band. That edge is at Γ, from a 2×2×2 mesh. Electrons that spread over more than a quarter of the atoms are the band's, and give no value. Atoms' shares and charges, lengths and harmonic wavenumbers are r²SCAN's. A free energy adds the ideal gas and three modes for each atom that comes or goes, and no other change in the film's vibrations or edges. To see whether the glass itself had relaxed, each full shell's form was undone, with any missing O put back in the best of up to 25 holes. A form one hop away wasn't, and may include such a gain. It's the end of one of the lowest few hops, and others may end lower. In, Ga and Zn count as bonded to O within 2.65, 2.35 and 2.5 Å, and to H within 2.45, 2.2 and 2.25. A bond to O is broken or made if it passes that by 0.15 Å on both sides. Coordinates are in Å from the O, the vacant site, the H or the middle of two H.", "film's_making": "The film is modelled by 8 cubic, periodic and stoichiometric cells of 168 atoms, with no surface and no hydrogen of their own. A learned potential cooled each from a melt, at 30 K/ps from 1,900 to 700 K, at no pressure. Most compositions were cooled more slowly, but those like this one then tend to crystallise. r²SCAN relaxed the cells to zero pressure, though a cube keeps a shear stress of about 1 GPa, and aged them: it put a vacancy (neutral, and +2) or a proton at each O, or a hydride beside each metal atom, relaxed, undid that and relaxed again, and kept any form that was over 0.04 eV lower with no O–O or metal–metal bond. A wider search can still find lower ones. A sputtered or ALD film isn't made so, and its structure may differ.", "known_errors": "At 34 sites r²SCAN's search was repeated with twice the effort and another seed. Of their 60 forms, 49 kept their energy within 0.05 eV. Seven came out lower, by up to 0.4 eV (about 30% of r²SCAN's gap), and four higher, by up to 0.75. Forms in five compositions were relaxed again in cells eight times as large, in r²SCAN at the lower cutoff and with no new search. Some bare vacancies then gave their electrons to the band, and fell by 0.4 to 1.5 eV (30% of r²SCAN's gap or more), so the small cell can hold forms that a film wouldn't. They were all three neutral ones whose filled level lay within 0.3 eV of the conduction edge, three of 13 from there to 0.7, and seven of nine at +1 within 0.6, but none of 13 deeper forms. With electrons kept at the defect, 39 levels moved by 0.05 eV (root mean square; 4% of that gap), and 81 formation energies by 0.06, but 20 others, in which more than five atoms move over 0.5 Å, by 0.18 (15%). At the same structures, 16 r²SCAN levels differed in VASP by 0.04 eV, and 40 formation energies by 0.07 (root mean squares; 3 and 5% of the gap). From each method's conduction edge, 29 levels lay on average 0.57 eV higher in r²SCAN than in the RPA with G₀W₀'s edge, and 0.40 higher in HSE06 (19 and 14% of G₀W₀'s gap). DD-PBE0's and HISS's differed from the RPA's by 2 and 5% of it (root mean squares), though their gaps are 17% wider. Those tests were made before the hydroxyl was searched at −1. With about twice the starts its energy stayed within 0.05 eV at 17 of 24 sites, fell at six, by up to 0.3 eV (about 25% of r²SCAN's gap), and rose at one, by 0.4. A site then also starts from the whole cell's other minima, which lowered about one in eight, by a median of 0.3 eV and up to 1.2. Others may be missed by as much. In cells eight times as large, 20 forms with two electrons trapped beside one H were relaxed again too. Five of the nine whose filled level lay over r²SCAN's conduction edge or within 0.3 eV of it gave them to the band, but none of 11 deeper ones. With their electrons kept, their levels moved by 0.05 eV (root mean square; 3% of r²SCAN's gap). With the hydroxyl, 13 r²SCAN levels differed in VASP by 0.02 eV (2% of the gap), and 11 lay on average 0.57 eV over the RPA's, HSE06's 0.36 over, DD-PBE0's 0.04 under and HISS's 0.06 over (19, 12, 1 and 2% of G₀W₀'s gap). The correction for images puts its whole charge at the H, which by a model of two point charges lowers its level by about 0.02 eV.", "lab_check": "We found no measured thermodynamic level or formation energy of this defect in an amorphous film, so those and their trends with composition are unchecked. r²SCAN and HSE06 make H a shallow donor in crystalline ZnO, In₂O₃ and β-Ga₂O₃, as H or muonium is observed to be, while DD-PBE0 and HISS put its (+1/−1) level 0.3 eV under β-Ga₂O₃'s conduction edge. In dense amorphous InGaZnO₄ each method makes the lowest H⁺ stabler than the lowest H⁻ up to the conduction edge, in all eight cells, and in HSE06 no neutral atom was stable at any of 58 sites, as measured carriers and muons imply. A hydroxyl beside two trapped electrons, which was searched after that check, is stabler than the cell's lowest H⁺ at the edge in one of them in DD-PBE0 and HISS, and in none in r²SCAN or HSE06. With no bar set, H⁻'s filled level there (at the 50 or so sites where it stood out from the valence band) was on average 27% shallower in HSE06 than a measured state that grows with H but may be OH's, and 3 to 6% deeper in HISS and DD-PBE0. Five of hydrogen's harmonic wavenumbers in crystalline ZnO and In₂O₃ were 5.3% from measured ones in r²SCAN (root mean square, with the stretches' anharmonicity taken out), which just misses our bar of 5%. HSE06's gap of amorphous InGaZnO₄ is 21% under measured ones, and DD-PBE0's and HISS's are 8 to 9% over.", "cell": {"atoms": "In48 Zn24 O96", "side_Å": 13.05, "film's_density_g/cm³": 6.48}, "site": "cell 1, site 95, an O that was chosen at random, apart from its cell's others", "cell's_gap_eV": {"r²SCAN": 0.94, "HSE06": 1.98, "DD-PBE0": 2.62, "HISS": 2.84, "HSE06, relaxed": 2.05}, "calculated_static_permittivity_in_the_correction": 14.2, "charges": [{"charge": "+1", "starting_structures": "54, of which 18 went to another place or bonding", "hydrogen_is": "a hydroxyl", "hydrogen": [{"nearest_O_Å": 0.98, "next_O_Å": 1.85, "between_those_O_Å": 2.81, "nearest_O's_metals": "Zn at 2.06 Å (4 O), In at 2.23 Å (6 O), In at 2.31 Å (6 O)", "Bader_charge_e": 0.61}], "from_the_chosen_site_Å": 2.02, "film's_change": {"furthest_move": "In by 1.13 Å", "move_over_0.5_Å": "1 In", "bonds_broken": "1 In–O", "bonds_made": "3 In–O"}, "atoms_within_3.5_Å_xyz": "H 0.00 0.00 0.00; O -0.49 0.08 -0.84; O 0.92 -0.61 1.49; Zn 0.60 1.11 -2.26; In -0.50 0.59 2.47; In -0.55 -1.87 -1.93; O -0.71 2.35 1.32; In 0.36 -2.67 1.45; O 0.51 -3.04 -0.59; In -2.39 0.92 -1.84; O 2.46 1.50 -1.58; O -2.48 -0.26 2.14; O 1.01 -0.61 -3.17", "H's_wavenumbers_cm⁻¹": [3418, 883, 840], "formation_energy_eV": {"r²SCAN": -1.12, "HSE06": -0.95, "DD-PBE0": -0.66, "HISS": -0.61, "HSE06, relaxed": -0.88}, "of_which_the_images'_correction_in_r²SCAN_eV": 0.1, "a_lower_form_one_hop_away": {"hop": "the proton moves to another O", "barrier_in_r²SCAN_eV": 0.64, "formation_energy_eV": {"r²SCAN": -1.33, "HSE06": -1.29, "DD-PBE0": -1.0, "HISS": -1.08, "HSE06, relaxed": -1.23}}, "to_add_for_a_free_energy_eV": {"for its H, against 0.05 bar of H₂": {"100 °C": 0.44}}}, {"charge": "0", "searched_without": "any start from the hydroxyl beside trapped electrons, which with one electron may be a form too, and the lowest", "starting_structures": "2, of which 1 trapped their charge elsewhere in the film and 1 gave electrons to the conduction band", "no_form": "r²SCAN found none here, and the hybrids weren't tried."}, {"charge": "−1", "searched_as": "H⁻ on metal", "starting_structures": "45, of which 5 went to another place or bonding and 11 gave electrons to the conduction band", "hydrogen_is": "H on metal", "hydrogen": [{"nearest_O_Å": 2.424, "its_metals": "In at 1.82 Å (4 O), In at 2.10 Å (6 O)", "Bader_charge_e": -0.44}], "from_the_chosen_site_Å": 2.08, "film's_change": {"furthest_move": "Zn by 0.89 Å", "move_over_0.5_Å": "1 Zn and 1 O", "bonds_broken": "2 Zn–O", "bonds_made": "3 Zn–O"}, "atoms_within_3.5_Å_xyz": "H 0.00 0.00 0.00; In 1.33 1.15 -0.46; In 0.93 -1.74 0.72; O -1.18 -1.98 0.74; O 0.65 2.16 1.38; O 0.38 0.66 -2.56; O 2.67 -0.20 0.46; In -2.64 -0.59 0.44; O 1.60 -2.11 -1.33; O -2.58 1.49 0.43; Zn -1.01 2.80 0.73; O 0.75 -1.13 2.83; O -2.77 -0.64 -1.67; Zn -1.50 0.29 -3.03; In 0.48 0.96 3.27", "H's_wavenumbers_cm⁻¹": [1505, 826, 673], "highest_filled_Kohn–Sham_level_with_over_8%_on_H,_where_near_or_over_the_valence_edge_eV": {"HISS": -2.79}, "formation_energy_eV": {"r²SCAN": 1.07, "HSE06": 1.0, "DD-PBE0": 0.7, "HISS": 0.65, "HSE06, relaxed": 0.96}, "of_which_the_images'_correction_in_r²SCAN_eV": 0.06, "to_add_for_a_free_energy_eV": {"for its H, against 0.05 bar of H₂": {"100 °C": 0.3}}}, {"charge": "−1", "searched_as": "a hydroxyl beside two trapped electrons", "starting_structures": "97, of which 7 went to another place or bonding, 63 gave electrons to the conduction band and 2 trapped their charge elsewhere in the film", "hydrogen_is": "a hydroxyl", "hydrogen": [{"nearest_O_Å": 1.0, "next_O_Å": 1.66, "between_those_O_Å": 2.65, "nearest_O's_metals": "In at 2.19 Å (7 O), In at 2.29 Å (4 O), In at 2.43 Å (5 O)", "Bader_charge_e": 0.61}], "trapped_electrons": {"of_the_highest_filled_level": "Zn with 3 O has 20% (and gains 0.44 e), In with 4 O has 16% (and gains 0.52 e)", "closest_of_those_metals": "Zn–In at 2.65 Å, against 3.23 in the perfect film"}, "from_the_chosen_site_Å": 2.76, "film's_change": {"furthest_move": "O by 2.04 Å", "move_over_0.5_Å": "4 O and 1 In", "bonds_broken": "2 In–O and 2 Zn–O", "bonds_made": "3 In–O"}, "atoms_within_3.5_Å_xyz": "H 0.00 0.00 0.00; O -0.12 -0.08 0.99; O 0.30 0.37 -1.58; In 1.49 1.51 1.38; Zn -1.54 0.07 -2.09; In 0.93 -1.81 1.83; O 1.59 -2.31 -0.19; O -2.68 -0.86 -0.58; In -2.42 -0.69 1.49; In 0.97 -1.65 -2.24; O 2.66 -0.30 1.59; In 1.01 2.30 -2.07; Zn -0.88 2.65 1.72; O -2.57 1.39 1.53; O -1.19 -2.16 2.28; O 2.48 2.27 -0.35", "H's_wavenumbers_cm⁻¹": [3019, 1061, 978], "trapped_electrons'_Kohn–Sham_level_eV": {"r²SCAN": -0.07, "HSE06": -0.55, "DD-PBE0": -1.16, "HISS": -0.98, "HSE06, relaxed": -0.67}, "formation_energy_eV": {"r²SCAN": 0.83, "HSE06": 0.7, "DD-PBE0": 0.41, "HISS": 0.47, "HSE06, relaxed": 0.65}, "of_which_the_images'_correction_in_r²SCAN_eV": 0.1, "to_add_for_a_free_energy_eV": {"for its H, against 0.05 bar of H₂": {"100 °C": 0.43}}, "relaxed_at_+1,_in_r²SCAN_at_the_lower_cutoff": {"over_the_form_given_at_+1_eV": 0.39, "film's_furthest_atom_from_its_first_place_Å": 1.21}}], "level_(+1/−1)_from_the_conduction_edge_eV": {"r²SCAN": 0.97, "HSE06": 0.83, "DD-PBE0": 0.54, "HISS": 0.54, "HSE06, relaxed": 0.76}, "that_level_with_each_form_at_−1_eV": {"searched as H⁻ on metal": {"r²SCAN": 1.09, "HSE06": 0.97, "DD-PBE0": 0.68, "HISS": 0.63, "HSE06, relaxed": 0.92}, "searched as a hydroxyl beside two trapped electrons": {"r²SCAN": 0.97, "HSE06": 0.83, "DD-PBE0": 0.54, "HISS": 0.54, "HSE06, relaxed": 0.76}}, "that_level_with_the_lower_forms_one_hop_away_eV": {"r²SCAN": 1.08, "HSE06": 1.0, "DD-PBE0": 0.71, "HISS": 0.78, "HSE06, relaxed": 0.94}, "stable_charge_at_the_conduction_edge,_before_any_hop": {"r²SCAN": "+1", "HSE06": "+1", "DD-PBE0": "+1", "HISS": "+1", "HSE06, relaxed": "+1"}, "those_methods_agree_on_it": true, "notes": ["At charge +1, the film doesn't go back once the defect is undone, but in r²SCAN stays 0.35 eV over where it began.", "In the second form at −1, in r²SCAN, the highest filled level lies over the conduction edge or within 0.3 eV of it, so in a larger cell the band may take its electrons.", "In the second form at −1, the film doesn't go back once the defect is undone, but in r²SCAN stays 0.06 eV over where it began."], "note_on_the_runs": "A run of rough relaxations has up to four, with the time of all and the steps of the longest.", "run_times": ["rough r²SCAN relaxations of a search, in our DFT code, 56 runs (168 to 169 atoms): 58 to 2,269 s each on 4 vCPUs (AMD EPYC, Intel Xeon).", "relaxations with a learned potential, and not DFT, 2 runs (169 atoms): 8 s each on one shared H100.", "rough r²SCAN relaxations of a search, in our DFT code, 3 runs (168 to 169 atoms): 47 to 135 s each on 8 vCPUs (AMD EPYC).", "r²SCAN relaxation and single point, in our DFT code, 7 runs (168 to 169 atoms): 152 to 257 s each on 8 vCPUs (AMD EPYC).", "single points in HSE06, DD-PBE0, HISS, with the search for lower states, in our DFT code, 3 runs (168 to 169 atoms): 37 to 57 s each on one H200.", "HSE06 relaxation and single point, in our DFT code, 3 runs (168 to 169 atoms): 22 to 28 s each on one H200.", "r²SCAN force constants by finite differences, in our DFT code, 3 runs (169 atoms): 159 to 1,181 s each on 8 vCPUs (AMD EPYC, Intel Xeon).", "the molecule H₂ in each method, in our DFT code (2 atoms): 141 s on 8 vCPUs (AMD EPYC).", "single points in HSE06, DD-PBE0, HISS, with the search for lower states, in our DFT code (169 atoms): 839 s on 16 vCPUs (AMD EPYC).", "HSE06 relaxation and single point, in our DFT code (169 atoms): 31 s on one H100.", "single points in r²SCAN, HSE06, DD-PBE0, HISS, with the search for lower states, in our DFT code (168 atoms): 126 s on one H200.", "single points in HSE06, with the search for lower states, in our DFT code (168 atoms): 40 s on one H200."]}